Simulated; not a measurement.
{"formula": "CrTa2F12", "space_group": "P-1", "property": "one free layer's structure and bands, and the energy to peel it off the crystal", "method": {"name": "r²SCAN+U+rVV10 (U = 1 eV on Cr), with HSE06 for the gap that is marked so", "program": "dft", "known_error": "Layers with moments or a Hubbard U are all but untested against measurement, and in our tests of r²SCAN+rVV10 on others its exfoliation energies lay within the wide scatter of measurements for three crystals and 35% under the one measurement for a fourth, the gaps of 11 monolayers were on average a fifth narrower than tunnelling spectra give on a substrate (which itself narrows them), and the ionisation energies of three dichalcogenides were within 0.15 eV of the usual values on a substrate, so that with the narrow gaps their affinities came out 0.4 to 0.6 eV too large, while wide-gap BN's ionisation energy was 1.5 eV too small. Those tests were all without HSE06."}, "notes": ["Here k is in the reciprocal vectors of the layer's cell.", "The layer's gap and levels depend on the Hubbard U, and on the program: in our tests on three such layers, two programs' gaps differed by 0.03 to 0.5 eV.", "The layer's other figures leave out spin–orbit coupling.", "The free layer keeps the order of spins that it has within the crystal, and no other was tried.", "The shortest contact between the crystal's layers is F–F.", "The layer was relaxed with about 14 Å of vacuum between its images, keeping its symmetry, and wasn't tested for distortions or unstable vibrations. Its cell is converged to about 0.3% by its stress, with any steps made between relaxations in fixed cells.", "The space group and the ground state are the bulk crystal's, as are the sizes of the errors in the later notes, though their warnings about the method hold for the layer too.", "The remaining notes are on the crystal's structure and ground state.", "In our tests on five chlorides and bromides, the gap in r²SCAN with a U was up to 1.5 eV too narrow. We have tested no fluoride, whose gap may be several eV too narrow.", "r²SCAN+U+rVV10 can choose the wrong magnetic order, or give one to a crystal that really has none."], "caution": "Some of these results are doubtful; see the notes after them.", "structure": {"free_layer": {"layer_group_in_its_standard_setting": "p-1", "cell": {"a": 4.944, "b": 5.411, "gamma": 116.76}, "columns": ["element", "x", "y", "height_Å", "moment_within_its_sphere_μB"], "atoms": [["Cr", 0.0, 0.0, 0.0, 3.15], ["Ta", 0.7313, 0.3919, -2.357, 0.01], ["Ta", 0.2687, 0.6081, 2.357, 0.01], ["F", 0.6386, 0.5385, -3.844, 0.0], ["F", 0.7503, 0.1012, -3.244, 0.0], ["F", 0.1477, 0.6215, -2.391, 0.0], ["F", 0.3143, 0.1888, -1.839, 0.02], ["F", 0.7237, 0.6798, -1.12, 0.01], ["F", 0.8007, 0.2259, -0.663, 0.01], ["F", 0.1993, 0.7741, 0.663, 0.01], ["F", 0.2763, 0.3202, 1.12, 0.01], ["F", 0.6857, 0.8112, 1.839, 0.02], ["F", 0.8523, 0.3785, 2.391, 0.0], ["F", 0.2497, 0.8988, 3.244, 0.0], ["F", 0.3614, 0.4615, 3.844, 0.0]], "relaxed_in": "r²SCAN+U+rVV10 (U = 1 eV on Cr)"}, "bulk_crystal": {"cell": {"a": 4.976, "b": 5.408, "c": 8.774, "alpha": 75.84, "beta": 87.84, "gamma": 63.07}, "sites": [["Cr", "1a", 0, 0, 0], ["Ta", "2i", 0.2239, 0.5175, 0.7232], ["F", "2i", 0.1891, 0.2595, 0.9237], ["F", "2i", 0.191, 0.2542, 0.2793], ["F", "2i", 0.1922, 0.2688, 0.6215], ["F", "2i", 0.2532, 0.7405, 0.8675], ["F", "2i", 0.2884, 0.746, 0.5475], ["F", "2i", 0.3514, 0.7116, 0.2144]], "relaxed_in": "r²SCAN+U+rVV10 (U = 1 eV on Cr)", "starting_structure": "a guess, made by putting other elements into another crystal's structure, and relaxing or resizing it with learned potentials"}}, "values": {"exfoliation_energy_meV_per_Å2": 17.3, "exfoliation_energy_meV_per_atom": 28, "layer_band_gap_eV": 1.99, "layer_gap_is_direct": null, "layer_least_direct_gap_within_one_spin_eV": 2.0, "layer_least_direct_gap_at": "a point near k = (0.5, −0.22)", "layer_band_gap_hse06_eV": 3.66, "layer_band_gap_with_spin_orbit_eV": 1.96, "layer_ionisation_energy_eV": 6.11, "layer_electron_affinity_eV": 4.11, "layer_magnetic_order": "ferromagnetic", "layer_net_moment_μB_per_formula_unit": 4.0, "layer_thickness_between_outermost_nuclei_Å": 7.69, "layer_strain_when_freed_percent": {"least": -0.6, "greatest": 0.2}, "layer_spacing_in_the_crystal_Å": 8.48, "shortest_contact_between_layers_Å": 2.8}, "ground_state": {"method": "r²SCAN+U+rVV10", "program": "dft", "energy_above_hull_meV_per_atom": 0, "magnetic_order": "ferromagnetic", "kind_of_order_is_decided_in_this_method": false}, "notes_on_the_results": {"notes": ["The layer's gap comes out indirect, with its valence top at k = (0.5, 0) and its conduction bottom at a point near k = (0.43, −0.22), but by under 0.1 eV, too little for the method to settle.", "In HSE06, by the DFT code, at the same positions and without spin–orbit coupling, the layer's gap is 3.66 eV. The crystal's gap in HSE06 is 3.55 eV.", "In the DFT code's r²SCAN+U+rVV10, the layer's gap is 1.96 eV with spin–orbit coupling and 1.99 eV without. The run with the coupling was started with the spins along the layer's normal.", "Its electrons with a Hubbard U keep the orbitals that they fill in the crystal.", "The remaining notes are on the crystal's structure and ground state.", "The lowest calculated mixture of competing phases rests on the fitted energy of Cr, with which that metal's compounds are usually off by 0.1 eV for each of its atoms, and seldom by over 0.3. Alloys and other metal-rich compounds of Cr are left out in r²SCAN+U+rVV10, and one of them might lower the mixture.", "The magnetic order is undecided, since the lowest states are too close to rank with confidence."]}, "run_times": {"this_property": ["r²SCAN+U+rVV10 single point, 9 runs (15 atoms, spin-polarised): from 10 s (100 k-points) to 16 s (25 k-points, cell with vacuum) on 16 vCPUs (AMD EPYC), summing to 2.0 min.", "r²SCAN+U+rVV10 relaxation in a fixed cell, 5 runs (15 atoms, 25 k-points, spin-polarised, cell with vacuum): from 23 s (6 steps) to 33 s (7 steps) on 16 vCPUs (AMD EPYC), summing to 2.2 min.", "r²SCAN+U+rVV10 single point with band energies, 5 runs (15 atoms, spin-polarised, cell with vacuum): from 14 s (16 k-points, bands at 22 k-points) to 50 s (25 k-points, bands at 85 k-points) on 16 vCPUs (AMD EPYC), summing to 2.4 min.", "HSE06 single point with band energies (15 atoms, 20 k-points, bands at 3 k-points, spin-polarised, cell with vacuum): 33 s on 32 vCPUs (AMD EPYC).", "HSE06 single point with band energies (15 atoms, 40 k-points, bands at 5 k-points, spin-polarised): 48 s on 16 vCPUs (AMD EPYC).", "r²SCAN+U+rVV10+SOC single point with band energies (15 atoms, 16 k-points, bands at 22 k-points, cell with vacuum): 1.9 min on 16 vCPUs (AMD EPYC).", "Together these used 2.8 vCPU-hours."]}}